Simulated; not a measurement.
{"formula": "Ta3N5", "space_group": "Cmcm", "property": "the optical frequencies, with the atoms that move in each", "method": {"name": "lattice dynamics at Γ, starting from the crystal as relaxed in optB86b-vdW", "program": "VASP 6.6.1", "run_in": "optB86b-vdW", "as_run": ["VASP calculated the vibrations at Γ from displacements in optB86b-vdW, for the relaxed crystal."], "in_general": "The harmonic frequencies at the zone centre of the primitive cell are calculated in the ground state's own method and magnetic order, for a metal or an insulator. They leave out the longitudinal shift, anharmonicity and the rest of the zone, so they can't show that a crystal is stable. Against 15 or more crystals' measurements, r²SCAN's and HSE06's highest frequency was typically 2 or 3% off, more if soft. Our DFT code gives the force constants, or VASP the forces on displaced atoms, from which our own scripts take them. The scripts impose the crystal's symmetry and the acoustic sum rule, and find the modes."}, "notes": ["VASP calculated the vibrations at Γ from displacements in optB86b-vdW, for the relaxed crystal."], "structure": {"cell": {"a": 3.891, "b": 10.271, "c": 10.291}, "sites": [["Ta", "4c", 0, 0.1982, 0.25], ["Ta", "8f", 0, 0.1334, 0.5597], ["N", "4c", 0, 0.7637, 0.25], ["N", "8f", 0, 0.0471, 0.1197], ["N", "8f", 0, 0.3088, 0.0734]], "relaxed_in": "optB86b-vdW", "starting_structure": "a measured one from the Crystallography Open Database"}, "values": {"lowest_optical_vibration_at_Γ_in_cm⁻¹": 83, "highest_vibration_at_Γ_without_the_longitudinal_shift_in_cm⁻¹": 881}, "notes_on_the_results": {"notes": ["Optical vibrations at Γ in cm⁻¹, each with the element that has the largest share of its kinetic energy: 83 (93% Ta), 86 (96% Ta), 88 (93% Ta), 96 (99% Ta), 103 (97% Ta), 116 (99% Ta), 117 (99% Ta), 122 (97% Ta), 136 (99% Ta), 153 (94% Ta), 166 (91% Ta), 171 (100% N), 180 (97% Ta), 196 (96% Ta), 228 (98% Ta), 236 (96% N), 264 (97% Ta), 266 (95% N), 267 (87% N), 288 (94% N), 315 (91% N), 323 (94% N), 387 (96% N), 394 (96% N), 462 (95% N), 464 (94% N), 490 (98% N), 502 (98% N), 507 (97% N), 509 (100% N), 537 (97% N), 539 (97% N), 542 (97% N), 572 (99% N), 584 (98% N), 594 (99% N), 600 (100% N), 675 (96% N), 682 (99% N), 691 (99% N), 729 (99% N), 768 (99% N), 837 (98% N), 849 (99% N), 881 (100% N). In a polar crystal these are the transverse frequencies.", "Each element's frequency in cm⁻¹, if one of its atoms moved in every primitive cell, all in step, with the other atoms held, as a root mean square over sites and directions: Ta 170 and N 549. That leaves out the forces between an atom and its own copies, the nearest 3.9 Å away, so an atom that moved alone could be far faster. The root mean square of all the frequencies at Γ, with the three acoustic ones as zero, is 446 cm⁻¹."]}, "run_times": {"this_calculation": ["VASP, optB86b-vdW forces in one displaced cell for Γ phonons, 18 runs (16 atoms, 108 k-points): 2.5 to 7.9 min each on 16 vCPUs, summing to 93 min."]}}